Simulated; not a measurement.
{"formula": "La2Ir2Ag", "space_group": "Immm", "property": "electric field gradients and quadrupole couplings", "method": {"name": "r²SCAN", "program": "dft", "known_error": "These runs use's own PAW data, which differ from the ground state's."}, "notes": ["The gradients are for atoms at rest. Vzz is the tensor's principal value of largest size. A coupling is the size of eQVzz/h, for the isotope's tabulated quadrupole moment Q (Stone, IAEA, INDC(NDS)-0833, 2021).", "Spin–orbit coupling is left out, which can move the gradients at and beside Ir. In our tests it moved some heavy elements' by next to nothing, and Bi's in Bi₂Se₃ by over half."], "caution": "Some of these results are doubtful; see the notes after them.", "structure": {"cell": {"a": 4.585, "b": 5.909, "c": 8.411}, "sites": [["La", "4i", 0, 0, 0.2925], ["Ir", "4g", 0, 0.278, 0], ["Ag", "2b", 0, 0.5, 0.5]], "relaxed_in": "r²SCAN", "starting_structure": "a calculated one from the Alexandria database"}, "values": {"sites": {"La": {"Vzz_1e21_V_per_m2": 9.69, "asymmetry": 0.45, "isotope": "139La", "quadrupole_coupling_size_MHz": 48.3, "highest_NQR_line_MHz": 10.1}, "Ir": {"Vzz_1e21_V_per_m2": 28.4, "asymmetry": 0.73, "Vzz_axis": "along c", "isotope": "191Ir", "quadrupole_coupling_size_MHz": 561, "highest_NQR_line_MHz": 304}, "Ag": {"Vzz_1e21_V_per_m2": 16.6, "asymmetry": 0.57}}}, "ground_state": {"method": "r²SCAN", "program": "dft", "energy_above_hull_meV_per_atom": 57, "magnetic_order": "none"}, "notes_on_the_results": {"notes": ["By Löwdin's projections in the DFT code, Ir's d orbitals hold 8.14 electrons, and dxy + dx²−y² − (dxz + dyz)/2 − dz² is −0.09, with z along the axis of Vzz. These counts move charge from anions to cations, so they compare only between sites with like neighbours, and to about 0.03 electron. A positive imbalance makes Vzz more positive, but uneven p orbitals, which aren't counted, often outweigh it.", "The gradient at Ir is less sure than the known error says.", "At La and Ag, a coarser mesh of k-points may change the gradient by up to a quarter, or by 0.04 × 10²¹ V/m² where it is small."]}, "run_times": {"this_property": ["r²SCAN single point with electric field gradients (5 atoms, 3,456 k-points): 91 s on 4 vCPUs (Intel Xeon).", "r²SCAN single point with electric field gradients on a coarser k-mesh as a check (5 atoms, 1,600 k-points): 1.7 min on 4 vCPUs (Intel Xeon).", "r²SCAN single point (5 atoms, 756 k-points): 22 s on 4 vCPUs (AMD EPYC).", "Together these used 14 vCPU-minutes."]}}